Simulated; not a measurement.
{"material": "amorphous SiO₂/largely crystalline HfO₂ with an oxide layer of 50% Mg and 50% U", "family": "dipole layers between amorphous silica and largely crystalline hafnia", "design": {"dopant": "U", "codopant": "Mg", "share": 50}, "added_cations_1e14_per_cm2": {"Mg": 3.63, "U": 3.63}, "method": "Learned potentials made this structure. NEP89 quenched the two films, and PET-MAD relaxed them, and then, with every mass set to 25 u, melted the middle of the stack at 5000 K, held it at 3200 K for 4.5 ps, cooled it to 1400 K in 9 ps and then to 100 K, and relaxed it. r²SCAN at 500 eV (PAW, Γ point, dipole correction) then relaxed it for up to 12 steps, towards 0.12 eV/Å. Atoms tagged 0 stayed where the potentials put them, and those tagged 2 moved as one body. The undoped stacks' and crystalline oxides' values were calculated beforehand in the DFT code, with the same PAW files. A threshold shift is the vacuum step of a blank, which is the same stack with a layer of HfO₂, less this stack's.", "check_against_measurements": "This method missed its check: for six elements, differences between mean shifts were 0.32 V off, where 0.25 was allowed and predicting no change gives 0.44. That supports a large change's direction, and not its size. The other quantities are unchecked. No measured shift was compared for U.", "limits": "There is no silicon channel, gate metal or fixed charge, and the layer was put at the interface by hand. The potentials have no explicit long-range electrostatics. PET-MAD's energies favour large dipoles more than r²SCAN's do, so it probably exaggerates differences between layers. The slab's free faces can set its gap. The melt's height is fixed by an assumed volume for each oxide, which the added thickness mostly repeats.", "note": "This is one small glass. Its step scatters from glass to glass by 0.6 to 1.2 V, depending on the layer, so only the mean of many is a prediction. A state's shares are as the DFT code divides it among the atoms, and another division would give other shares.", "zero_of_the_shifts": "The blank only adds HfO₂ to HfO₂, which should shift nothing, yet its vacuum step lies 0.26 ± 0.05 V from that of the stack with no layer, for an unknown cause. So the zero of these shifts is unsure by about that much, and those from the blank were mostly more negative than the measured ones.", "threshold_shift_of_all_cells_V": {"mean": -0.366, "standard_error": 0.068, "cells": 126, "mean_from_the_stack_with_no_layer": -0.092}, "r2SCAN": {"vacuum_step_hafnia_less_silica_eV": -0.324, "slab_gap_eV": 1.907, "highest_filled_state_shares": {"Si": 0.0, "O": 0.95, "Hf": 0.04, "Mg": 0.0, "U": 0.0}, "lowest_empty_state_shares": {"Si": 0.0, "O": 0.11, "Hf": 0.0, "Mg": 0.0, "U": 0.89}, "threshold_shift_V": -0.637, "largest_force_left_eV_per_angstrom": 0.109, "dopants": {"Mg": {"effective_coordination_number": 4.63, "oxygen_bond_angstrom": 2.068, "share_of_its_oxygens_on_Si": 0.18, "share_of_its_oxygens_on_Hf": 0.59}, "U": {"effective_coordination_number": 4.59, "oxygen_bond_angstrom": 2.014, "share_of_its_oxygens_on_Si": 0.05, "share_of_its_oxygens_on_Hf": 0.53}}, "Si_O_Si_bridges": 45, "oxygens_on_one_Si": 6, "O_O_bonds": 0}, "structure_from_the_learned_potentials": {"cell_angstrom": [10.5, 10.5, 29.0], "elements": "Si O Si O O Si Si O Si O O O O Si O Si O O O O Si O Si O O Si Si Si O O O O Si O O Si O O O Si O O O Si O Si O O O O O O O Si Si O O O O O O O Si Si Si O Si O O Si O O Hf Hf Hf Hf Hf O O O Hf Hf O Hf Hf O O O O O O Hf O O O O O O Hf Hf O Hf O O O O O O Hf O O O Hf O Hf O Hf Hf O O O O O Hf O Hf O O O O O Hf Hf O Hf Hf O O O O O O O O O O O O O O O O O Mg O O O U O U O U O O Mg Mg U Mg", "tags": "111100101001000000000101111000010101001010100010101100110001111111110011222122222111221121121212111112121112121222121121221212121221122121112122111111111111111111111111", "positions_angstrom": [[7.162, 4.772, 8.965], [5.308, 2.627, 12.275], [6.063, 1.839, 13.571], [0.269, 9.052, 10.262], [0.617, 8.298, 5.612], [5.634, 7.336, 8.293], [5.706, 4.0, 11.5], [6.863, 6.361, 8.742], [0.142, 9.18, 11.877], [8.092, 10.269, 7.688], [0.619, 5.64, 5.748], [5.112, 8.093, 9.62], [3.835, 1.949, 5.122], [0.667, 4.243, 6.578], [4.625, 6.351, 7.467], [8.202, 0.136, 6.094], [4.425, 3.103, 7.363], [7.179, 9.641, 5.282], [0.771, 4.534, 8.176], [8.822, 2.155, 8.322], [4.677, 1.736, 8.202], [5.993, 4.036, 9.866], [8.435, 2.931, 6.956], [2.666, 8.819, 9.205], [7.221, 4.394, 12.094], [3.174, 5.932, 11.276], [3.039, 1.067, 10.655], [1.352, 7.004, 6.208], [7.817, 1.752, 5.971], [5.42, 7.312, 5.12], [9.778, 3.491, 6.256], [9.497, 10.403, 12.06], [3.579, 0.453, 5.765], [7.084, 0.84, 12.753], [2.006, 3.444, 6.145], [3.806, 8.686, 10.359], [9.753, 10.49, 5.613], [1.272, 7.04, 7.841], [3.416, 7.544, 11.444], [5.799, 8.831, 5.687], [1.532, 8.383, 15.426], [2.869, 7.014, 5.659], [2.381, 1.956, 11.821], [7.788, 0.97, 8.737], [6.238, 1.427, 8.526], [0.658, 9.84, 6.11], [8.514, 4.6, 9.854], [2.009, 0.063, 5.555], [0.289, 6.284, 10.151], [0.725, 9.852, 7.719], [7.822, 0.368, 10.233], [1.224, 10.03, 12.719], [3.978, 0.544, 7.343], [3.627, 3.347, 5.968], [0.342, 6.208, 11.769], [1.64, 0.644, 9.852], [5.976, 8.555, 7.28], [4.214, 4.76, 5.369], [7.401, 4.099, 7.479], [1.826, 5.654, 12.176], [0.009, 7.668, 12.422], [3.936, 1.912, 9.625], [8.722, 4.177, 11.415], [1.298, 5.861, 8.97], [7.834, 10.316, 11.771], [4.483, 5.079, 11.705], [1.306, 9.69, 9.193], [9.664, 5.224, 12.231], [4.566, 9.791, 5.204], [4.319, 6.324, 5.864], [6.798, 2.989, 14.415], [2.74, 5.628, 9.712], [6.898, 4.487, 22.348], [9.486, 2.734, 23.446], [4.235, 9.736, 23.439], [0.464, 1.552, 12.246], [9.488, 9.733, 23.444], [8.339, 0.987, 23.872], [5.489, 6.235, 21.863], [2.768, 6.236, 22.059], [1.652, 4.487, 22.35], [0.318, 6.227, 19.741], [6.657, 4.416, 20.215], [0.075, 2.786, 19.66], [9.485, 6.232, 23.446], [5.53, 4.489, 23.823], [6.608, 0.944, 20.261], [1.71, 0.833, 16.194], [0.279, 7.989, 23.812], [1.512, 7.995, 20.216], [6.506, 9.779, 18.347], [1.652, 7.987, 22.343], [9.526, 3.62, 15.671], [8.338, 4.487, 23.874], [1.212, 2.744, 17.967], [0.278, 4.482, 23.82], [6.457, 2.663, 18.356], [9.077, 9.791, 18.189], [2.819, 8.012, 18.407], [7.89, 0.987, 18.593], [4.022, 0.98, 19.753], [6.901, 7.982, 22.344], [9.442, 4.832, 19.358], [2.765, 2.739, 22.063], [8.811, 6.429, 14.527], [4.095, 8.058, 19.971], [7.592, 8.777, 12.134], [0.24, 2.729, 21.864], [5.817, 10.045, 16.258], [8.02, 6.233, 22.052], [0.374, 1.737, 14.122], [5.486, 2.745, 21.863], [6.902, 0.987, 22.344], [2.765, 9.737, 22.051], [5.203, 9.79, 19.835], [5.528, 0.988, 23.811], [5.096, 2.803, 19.795], [0.014, 9.75, 19.722], [8.339, 7.979, 23.872], [6.855, 8.184, 16.523], [8.014, 2.738, 22.058], [3.088, 7.99, 23.87], [4.103, 2.159, 17.45], [4.236, 2.738, 23.449], [6.656, 8.083, 20.222], [1.649, 0.986, 22.345], [9.465, 7.853, 19.761], [3.088, 0.985, 23.87], [6.834, 6.269, 18.451], [0.237, 9.738, 21.859], [5.529, 7.987, 23.815], [7.709, 4.328, 18.415], [5.215, 6.227, 19.697], [3.088, 4.49, 23.88], [4.237, 6.237, 23.448], [7.843, 8.117, 18.491], [5.488, 9.732, 21.856], [4.173, 4.514, 19.651], [2.582, 3.399, 15.437], [9.405, 0.98, 20.03], [0.244, 6.232, 21.866], [1.289, 4.467, 20.272], [0.279, 0.982, 23.818], [8.011, 9.734, 22.062], [1.29, 6.736, 17.979], [3.876, 10.182, 11.016], [6.194, 9.239, 14.392], [1.376, 1.064, 20.071], [9.498, 2.771, 11.578], [6.836, 4.538, 16.58], [8.991, 2.677, 18.261], [7.14, 0.914, 16.595], [9.46, 8.95, 14.984], [7.61, 4.703, 14.748], [6.262, 6.375, 14.565], [4.291, 6.722, 17.82], [4.039, 9.692, 17.591], [2.616, 1.008, 17.933], [5.211, 1.076, 14.759], [0.1, 7.311, 16.036], [0.865, 5.529, 15.469], [0.829, 3.366, 15.701], [1.47, 9.672, 18.249], [9.139, 6.852, 17.196], [0.771, 10.235, 14.771], [6.064, 2.633, 16.264], [7.571, 7.908, 14.307], [5.857, 6.319, 16.588]]}, "structure_after_r2SCAN": {"cell_angstrom": [10.5, 10.5, 29.0], "elements": "Si O Si O O Si Si O Si O O O O Si O Si O O O O Si O Si O O Si Si Si O O O O Si O O Si O O O Si O O O Si O Si O O O O O O O Si Si O O O O O O O Si Si Si O Si O O Si O O Hf Hf Hf Hf Hf O O O Hf Hf O Hf Hf O O O O O O Hf O O O O O O Hf Hf O Hf O O O O O O Hf O O O Hf O Hf O Hf Hf O O O O O Hf O Hf O O O O O Hf Hf O Hf Hf O O O O O O O O O O O O O O O O O Mg O O O U O U O U O O Mg Mg U Mg", "tags": "111100101001000000000101111000010101001010100010101100110001111111110011222122222111221121121212111112121112121222121121221212121221122121112122111111111111111111111111", "positions_angstrom": [[7.178, 4.79, 8.936], [5.296, 2.635, 12.072], [5.993, 1.95, 13.432], [0.249, 9.047, 10.258], [0.617, 8.298, 5.612], [5.634, 7.336, 8.293], [5.716, 4.047, 11.409], [6.863, 6.361, 8.742], [0.138, 9.181, 11.877], [8.092, 10.269, 7.688], [0.619, 5.64, 5.748], [5.104, 8.087, 9.619], [3.835, 1.949, 5.122], [0.667, 4.243, 6.578], [4.625, 6.351, 7.467], [8.202, 0.136, 6.094], [4.425, 3.103, 7.363], [7.179, 9.641, 5.282], [0.771, 4.534, 8.176], [8.822, 2.155, 8.322], [4.677, 1.736, 8.202], [5.996, 4.052, 9.793], [8.435, 2.931, 6.956], [2.662, 8.83, 9.204], [7.235, 4.43, 12.01], [3.181, 5.952, 11.257], [3.05, 1.078, 10.652], [1.352, 7.004, 6.208], [7.817, 1.752, 5.971], [5.42, 7.312, 5.12], [9.778, 3.491, 6.256], [9.481, 10.39, 12.053], [3.579, 0.453, 5.765], [7.119, 0.948, 12.741], [2.006, 3.444, 6.145], [3.804, 8.696, 10.354], [9.753, 10.49, 5.613], [1.272, 7.04, 7.841], [3.392, 7.564, 11.44], [5.799, 8.831, 5.687], [1.514, 8.73, 15.568], [2.869, 7.014, 5.659], [2.396, 1.992, 11.791], [7.788, 0.97, 8.737], [6.238, 1.427, 8.526], [0.658, 9.84, 6.11], [8.544, 4.652, 9.798], [2.009, 0.063, 5.555], [0.299, 6.294, 10.153], [0.725, 9.852, 7.719], [7.844, 0.426, 10.228], [1.232, 10.058, 12.665], [3.978, 0.544, 7.343], [3.627, 3.347, 5.968], [0.36, 6.198, 11.768], [1.624, 0.639, 9.878], [5.976, 8.555, 7.28], [4.214, 4.76, 5.369], [7.401, 4.099, 7.479], [1.844, 5.64, 12.161], [0.04, 7.663, 12.432], [3.917, 1.92, 9.603], [8.738, 4.188, 11.34], [1.298, 5.863, 8.965], [7.827, 10.4, 11.753], [4.518, 5.135, 11.655], [1.293, 9.684, 9.198], [9.693, 5.187, 12.212], [4.566, 9.791, 5.204], [4.319, 6.324, 5.864], [6.623, 3.171, 14.248], [2.745, 5.642, 9.697], [6.732, 4.894, 22.032], [9.319, 3.14, 23.13], [4.069, 10.143, 23.123], [0.457, 1.55, 12.064], [9.321, 10.14, 23.128], [8.172, 1.394, 23.556], [5.322, 6.641, 21.547], [2.601, 6.643, 21.742], [1.485, 4.894, 22.034], [0.11, 6.617, 19.439], [6.47, 4.791, 19.909], [-0.134, 3.243, 19.362], [9.318, 6.639, 23.129], [5.363, 4.896, 23.506], [6.464, 1.314, 19.933], [1.564, 1.284, 16.017], [0.112, 8.396, 23.496], [1.328, 8.357, 19.861], [6.358, 10.097, 18.039], [1.485, 8.394, 22.026], [9.431, 3.798, 15.349], [8.171, 4.894, 23.558], [1.043, 3.172, 17.667], [0.112, 4.889, 23.504], [6.311, 3.032, 18.062], [8.917, 10.139, 17.899], [2.623, 8.395, 17.999], [7.742, 1.355, 18.287], [3.871, 1.35, 19.523], [6.734, 8.388, 22.028], [9.239, 5.162, 19.18], [2.598, 3.146, 21.746], [8.659, 6.601, 14.383], [3.894, 8.453, 19.595], [7.501, 8.86, 12.022], [0.074, 3.136, 21.548], [5.634, 10.317, 16.001], [7.853, 6.639, 21.736], [0.315, 1.865, 13.9], [5.319, 3.152, 21.547], [6.735, 1.393, 22.028], [2.598, 10.144, 21.735], [5.052, 10.143, 19.529], [5.361, 1.395, 23.495], [4.926, 3.206, 19.48], [-0.172, 10.109, 19.428], [8.172, 8.386, 23.556], [6.734, 8.467, 16.241], [7.848, 3.145, 21.741], [2.922, 8.397, 23.553], [3.89, 2.68, 17.34], [4.069, 3.145, 23.132], [6.468, 8.457, 19.922], [1.483, 1.393, 22.028], [9.27, 8.26, 19.548], [2.922, 1.392, 23.554], [6.613, 6.633, 18.16], [0.071, 10.144, 21.542], [5.362, 8.394, 23.499], [7.54, 4.711, 18.149], [5.002, 6.628, 19.404], [2.921, 4.897, 23.563], [4.07, 6.644, 23.132], [7.704, 8.447, 18.229], [5.321, 10.139, 21.54], [3.998, 4.917, 19.346], [2.47, 3.65, 15.014], [9.283, 1.371, 19.701], [0.078, 6.639, 21.549], [1.122, 4.891, 19.944], [0.112, 1.388, 23.502], [7.845, 10.141, 21.746], [1.097, 7.051, 17.647], [3.888, 10.194, 11.0], [5.96, 9.404, 14.136], [1.265, 1.52, 19.75], [9.476, 2.763, 11.418], [6.694, 4.861, 16.297], [8.817, 3.069, 17.95], [6.947, 1.221, 16.307], [9.41, 9.08, 14.839], [7.546, 4.854, 14.519], [6.103, 6.592, 14.304], [4.087, 7.1, 17.464], [3.884, 10.113, 17.306], [2.446, 1.437, 17.818], [5.02, 1.231, 14.529], [-0.02, 7.478, 15.746], [0.757, 5.766, 15.092], [0.743, 3.554, 15.401], [1.327, 10.116, 18.018], [9.016, 7.147, 17.084], [0.818, 10.457, 14.722], [5.864, 2.964, 16.079], [7.377, 8.104, 14.142], [5.654, 6.589, 16.328]]}, "run_times": ["melt and quench of 2 cells with the learned potential PET-MAD, 64 runs (168 atoms): 2,465 to 4,937 s each on 4 vCPUs (AMD EPYC, Intel Xeon).", "r²SCAN relaxation, 128 runs (168 atoms): 427 to 2,432 s each on 16 vCPUs (AMD EPYC, Intel Xeon).", "HSE06 single point, 4 runs (168 atoms): 837 to 1,033 s each on 16 vCPUs (AMD EPYC)."]}